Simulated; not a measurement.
{"formula": "KPaGeO5", "space_group": "C2/c", "property": "orbital make-up of the electronic states", "method": {"name": "r²SCAN, with Löwdin's projections of the states", "program": "our DFT code", "known_error": "In our tests on 61 crystals, our DFT code and VASP agreed within 0.05 eV on a centre and 1 point on a share nine times in ten, but another choice of orbitals often changes a share by 10 to 60% of itself, and typically moves a centre by 0.1 eV, or by 0.3 for an early metal's d and 0.7 for a metal's p."}, "notes": ["Our DFT code projects the states on free atoms' orbitals, made orthogonal by Löwdin's method, and our own script averages over energy, so counts and shares are approximate.", "A shell's centre is the mean energy of the middle 80% of its filled states, over all its element's atoms, and its marks are the means around their 10% and 90% points. Its count includes its share of the bonds, so a formally empty shell has one too.", "What a shell has below the lowest energy that is counted, as in the 2s bands of N, O and F, is left out, so its count can be short.", "Energies are from the valence-band top, and states are counted down to −12 eV, or −17 for K 3p and Ge 4s. A shell may have gaps between its marks, so its centre is a mean and needn't be a level. Weight in a distant band can pull a mark far out, and the centre too.", "In reality the 5f states of Pa are much changed by spin–orbit coupling and by correlation, which are left out, so their figures are only a rough guide.", "The shares of the highest filled and the lowest empty state are means over any states that are degenerate with them. Those within 0.3 eV can differ, since a flatter band nearby can outweigh that state.", "The rest of the states lies in shells that aren't named, such as most elements' outer s, or in no orbital, as between the atoms. Most metals' empty p shells aren't projected on, so their neighbours' counts and shares take in part of that weight.", "The d shell of Pa is wide enough to take in part of the neighbours' states, so its weight in the filled states can be too high.", "The remaining notes are on the crystal's structure and ground state.", "Few compounds of Pa have been made, so a missing competing phase is likelier than usual.", "Where empty 5f levels set the gap, that in r²SCAN can be far narrower than a hybrid functional's, and we haven't tested it against measurement.", "With spin–orbit coupling a gap in r²SCAN is usually too narrow, so it needn't be nearer the real one than the gap without."], "structure": {"cell": {"a": 7.373, "b": 9.701, "c": 8.026, "beta": 114.9}, "sites": [["K", "4e", 0, 0.3343, 0.25], ["Pa", "4a", 0, 0, 0], ["Ge", "4e", 0, 0.6852, 0.25], ["O", "4e", 0, 0.0675, 0.25], ["O", "8f", 0.088, 0.2088, 0.621], ["O", "8f", 0.1903, 0.425, 0.8963]], "relaxed_in": "r²SCAN", "starting_structure": "a calculated one from the Alexandria database"}, "values": {"filled_shells": {"K 3p": {"electrons_per_atom": 6.0, "centre_eV": -11.0, "lower_mark_eV": -11.1, "upper_mark_eV": -10.9}, "Pa 6d": {"electrons_per_atom": 1.6, "centre_eV": -2.82, "lower_mark_eV": -4.8, "upper_mark_eV": -1.5}, "Pa 5f": {"electrons_per_atom": 1.5, "centre_eV": -1.63, "lower_mark_eV": -3.3, "upper_mark_eV": -0.6}, "Ge 4s": {"electrons_per_atom": 0.6, "centre_eV": -6.74, "lower_mark_eV": -12.7, "upper_mark_eV": -5.7}, "Ge 4p": {"electrons_per_atom": 0.9, "centre_eV": -3.52, "lower_mark_eV": -4.2, "upper_mark_eV": -2.1}, "O 2p": {"electrons_per_atom": 4.8, "centre_eV": -1.82, "lower_mark_eV": -4.2, "upper_mark_eV": -0.5}}, "shares_within_0.3_eV_of_the_valence_band_top_percent": {"O 2p": 86, "Pa 5f": 6, "the rest": 8}, "shares_within_0.3_eV_of_the_conduction_band_bottom_percent": {"Pa 5f": 98, "O 2p": 1, "the rest": 1}, "shares_of_the_highest_filled_state_percent": {"O 2p": 81, "Pa 5f": 10, "the rest": 9}, "shares_of_the_lowest_empty_state_percent": {"Pa 5f": 99}}, "ground_state": {"method": "r²SCAN", "program": "our DFT code", "energy_above_hull_meV_per_atom": 14, "magnetic_order": "none"}, "notes_on_the_results": {"notes": ["The highest energy at which K 3p holds most of the states is −10.84 eV, and the next band begins 3.80 eV above that."]}, "run_times": {"this_property": ["Our DFT code, r²SCAN single point with density of states (16 atoms, 100 k-points, 800-point k-mesh for the density of states): 29 s on 16 vCPUs (AMD EPYC)."]}}